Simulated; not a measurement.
{"formula": "Ca2BN2F", "space_group": "Pnma", "property": "electric field gradients and quadrupole couplings", "method": {"name": "r²SCAN", "program": "dft", "known_error": "In our tests on 74 crystals, 83 quadrupole couplings of various elements lay typically 10% from the measured ones, and within 25% four times in five, though small ones can be far off."}, "notes": ["The gradients are for atoms at rest. Vzz is the tensor's principal value of largest size. A coupling is the size of eQVzz/h, for the isotope's tabulated quadrupole moment Q (Stone, IAEA, INDC(NDS)-0833, 2021). A site's number counts its element's sites in the structure's order.", "The remaining notes are on the crystal's structure and ground state.", "The gap in r²SCAN is typically 20 to 30% too narrow, by our tests."], "caution": "Some of these results are doubtful; see the notes after them.", "values": {"sites": {"Ca1": {"Vzz_1e21_V_per_m2": 2.45, "asymmetry": 0.68, "isotope": "43Ca", "quadrupole_coupling_size_MHz": 2.41, "highest_NQR_line_MHz": 0.492}, "Ca2": {"Vzz_1e21_V_per_m2": 2.17, "asymmetry": 0.87, "isotope": "43Ca", "quadrupole_coupling_size_MHz": 2.14, "highest_NQR_line_MHz": 0.421}, "B": {"Vzz_1e21_V_per_m2": -3.48, "asymmetry": 0.01, "Vzz_axis": "towards a neighbouring N", "isotope": "11B", "quadrupole_coupling_size_MHz": 3.42, "highest_NQR_line_MHz": 1.71}, "N1": {"Vzz_1e21_V_per_m2": -0.47, "asymmetry": 0.4, "isotope": "14N", "quadrupole_coupling_size_MHz": 0.23, "highest_NQR_line_MHz": 0.196}, "N2": {"Vzz_1e21_V_per_m2": -1.05, "asymmetry": 0.1, "isotope": "14N", "quadrupole_coupling_size_MHz": 0.52, "highest_NQR_line_MHz": 0.403}, "F": {"Vzz_1e21_V_per_m2": 0.6, "asymmetry": 0.51}}}, "structure": {"cell": {"a": 9.153, "b": 3.649, "c": 9.946}, "sites": [["Ca", "4c", 0.0255, 0.25, 0.1568], ["Ca", "4c", 0.1755, 0.25, 0.526], ["B", "4c", 0.2355, 0.25, 0.8245], ["N", "4c", 0.1533, 0.25, 0.9368], ["N", "4c", 0.3216, 0.25, 0.7178], ["F", "4c", 0.4592, 0.25, 0.105]], "relaxed_in": "r²SCAN", "starting_structure": "a calculated one from the Materials Project"}, "ground_state": {"method": "r²SCAN", "program": "dft", "energy_above_hull_meV_per_atom": 0, "magnetic_order": "none"}, "notes_on_the_results": {"notes": ["By Löwdin's projections, B's p orbital along the axis of Vzz holds 0.81 electrons, and the two across it 0.70 each on average. These counts move charge from anions to cations, so they compare only between sites with like neighbours, and to about 0.03 electron. So small an imbalance says little about the gradient.", "Where the asymmetry is near 1, Vzz's sign and axis say little."]}, "run_times": {"this_property": ["r²SCAN single point with electric field gradients (24 atoms, 126 k-points): 4 s on 16 vCPUs (AMD EPYC).", "r²SCAN single point (24 atoms, 126 k-points): 13 s on 16 vCPUs (Intel Xeon).", "Together these used 4.5 vCPU-minutes."]}}